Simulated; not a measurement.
{"formula": "Cs2BaAs2O6", "space_group": "C2/m", "property": "band gap", "method": {"name": "HSE06, without phonons or spin–orbit coupling, but for the values that name the coupling", "program": "dft", "known_error": "In our tests on crystals other than halides to which it gave 4 to 6 eV, HSE06 missed 14 measured band gaps by 0.4 eV on average, nearly always too narrow, and 28 edges of absorption by as much, either way."}, "notes": ["Coordinates of k are in the reciprocal axes of the conventional cell."], "values": {"band_gap_eV": 5.24, "gap_type": "direct", "valence_top_at": "zone-boundary point k = (1, 0, −0.5)", "conduction_bottom_at": "zone-boundary point k = (1, 0, −0.5)", "least_direct_gap_eV": 5.24, "band_gap_with_spin_orbit_eV": 5.24}, "structure": {"cell": {"a": 11.315, "b": 6.464, "c": 7.577, "beta": 123}, "sites": [["Cs", "4i", 0.2175, 0, 0.6978], ["Ba", "2a", 0, 0, 0], ["As", "4i", 0.4539, 0, 0.3119], ["O", "4i", 0.2765, 0, 0.1809], ["O", "8j", 0.0161, 0.2835, 0.2646]], "relaxed_in": "r²SCAN", "starting_structure": "a calculated one from the Alexandria database"}, "ground_state": {"method": "r²SCAN", "program": "dft", "energy_above_hull_meV_per_atom": 41, "band_gap_eV": 4.29, "magnetic_order": "none"}, "notes_on_the_results": {"notes": ["The valence bands are as high at the zone-boundary point k = (0, 0, 0.5), to within 0.01 eV.", "Spin–orbit coupling doesn't change the gap in r²SCAN on this structure, and so is taken not to change HSE06's."]}, "run_times": {"this_property": ["HSE06 single point with band energies (11 atoms, 3×3×3 k-mesh, bands at 7 k-points): 9 s on 16 vCPUs (AMD EPYC).", "r²SCAN+SOC single point with band energies (11 atoms, 45 k-points, with a search for the band edges over many further k-points): 27 s on 16 vCPUs (Intel Xeon).", "Together these used 9.6 vCPU-minutes.", "Of these, the runs added for a study of the band edges with spin–orbit coupling (methods run: r²SCAN+SOC) used 7.2 vCPU-minutes.", "A calculation may also rest on runs that weren't added for it."]}}